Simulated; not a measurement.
{"formula": "NaOs2F11", "space_group": "I4/mcm", "property": "Bader charges", "method": {"name": "r²SCAN, with Bader's analysis of the density", "program": "our DFT code", "known_error": "In our tests on over 100 crystals, our DFT code's and VASP's mean charges of an element differed by 0.01 e in the median, and by about 0.3 e at most, in perchlorates, where our DFT code's match a calculation with all the electrons."}, "notes": ["Sites are numbered by element in the order of the structure's list, and are given only where an element's atoms differ by 0.05 e or more.", "A Bader charge is not an oxidation state: in a salt it's usually smaller, and in an alloy it also counts how the atoms share the space.", "Our own script averages the atoms' charges, and gives any maximum of the density on a bond between two like atoms of a non-metal or metalloid to those atoms.", "The values leave out spin–orbit coupling.", "The remaining notes are on the crystal's structure and ground state.", "With spin–orbit coupling a gap in r²SCAN is usually too narrow, so it needn't be nearer the real one than the gap without.", "The magnetic orders were compared without spin–orbit coupling, which is strong on Os, and can change which is lowest.", "r²SCAN can choose the wrong magnetic order, or give one to a crystal that really has none."], "caution": "The crystal's structure or ground state is in some doubt; see the notes after the results.", "structure": {"cell": {"a": 8.987, "c": 10.455}, "sites": [["Na", "4a", 0, 0, 0.25], ["Os", "8h", 0.159, 0.659, 0], ["F", "4d", 0, 0.5, 0], ["F", "8h", 0.3025, 0.8025, 0], ["F", "32m", 0.0556, 0.2351, 0.3727]], "relaxed_in": "r²SCAN", "starting_structure": "a calculated one from the Alexandria database"}, "values": {"mean_charges_e": {"Na": 0.94, "Os": 2.76, "F": -0.59}, "charges_of_unlike_sites_e": {"F1": -0.65, "F2": -0.53, "F3": -0.6}, "mean_basin_volumes_Å3": {"Na": 9.4, "Os": 10.5, "F": 14.9}}, "ground_state": {"method": "r²SCAN", "program": "our DFT code", "energy_above_hull_meV_per_atom": 23, "magnetic_order": "antiferromagnetic"}, "notes_on_the_results": {"notes": ["The basins leave out 8% of the cell, where the density is under 0.001 electrons per bohr³.", "The remaining notes are on the crystal's structure and ground state.", "Without a U, the gap in r²SCAN of a compound with moments on an open d shell can be several times too narrow."]}, "run_times": {"this_property": ["Our DFT code, r²SCAN single point with Bader charges (28 atoms, 108 k-points, spin-polarised): 70 s on 16 vCPUs (Intel Xeon)."]}}